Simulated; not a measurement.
{"title": "On LaCl₃(10-10), Hacac hands one acac to one La atom, and leaves with one of the surface's halogen atoms", "sort": "barrier of a ligand exchange", "process": "A model of a step in thermal atomic layer etching. Materials and reagents are varied systematically, so this pair needn't be a known or workable etch.", "equation": "Cl* + Hacac → acac* + HCl", "notation": "A star marks what is bound to the surface. Each gas is the one written molecule, though some would condense or form dimers, as those of Al and Ga do strongly. acac is acetylacetonate.", "surface": "LaCl₃(10-10). The reacting atom is one of the top La atoms, chosen for its low coordination. It starts with 8 Cl as neighbours, of which no Cl is terminal. Only paths that hand the ligand to that atom were searched.", "series": [{"series": "On chlorides, heavier halides and chlorinated surfaces, Hacac hands one acac to a metal atom, and leaves with one of the surface's halogen atoms", "what_changes": "the surface", "here": "LaCl₃(10-10)"}, {"series": "On LaCl₃(10-10), HL hands one L to one La atom, and leaves with one of the surface's halogen atoms", "what_changes": "the ligand L", "here": "acac"}], "method": {"slab": "The slab was cut from the crystal, at r²SCAN+rVV10's lattice, as a stoichiometric and nonpolar one whose ending the learned potential PET-MAD chose. Both its sides were relaxed in r²SCAN+rVV10 before its lowest atoms were held. For this record DFT relaxed all but the 24 held atoms of the slab's 96 (La₂₄Cl₇₂), in a periodic cell of 14.92 by 15.09 Å at 60° (1.96 nm²) that is 30 Å high.", "dft": "Plane-wave PAW DFT, with a cutoff of 540 eV (around which the plane waves fade out), the Γ point alone, Gaussian smearing of 0.02 eV and a dipole correction. Each gas is one molecule in a box, at the same cutoff. Structures were converged on r²SCAN+rVV10's own forces, to 0.03 eV/Å unless a doubt says otherwise, by our optimiser, in which a learned potential only chooses the next point. Each energy is then a single point with a search for lower electronic states, magnetic ones included. The values in HSE06-D3(BJ), rev-vdW-DF2, RPBE and ωB97M-V are such single points on r²SCAN+rVV10's structures, and not those methods' own minima or saddles. RPBE has no dispersion term, so can put a state that dispersion binds, as it does a large adsorbed molecule, far too high.", "search": "Paths were searched with the potential PET-MAD (PET-MAD-S 1.6, learned from r²SCAN without spin), with D3(BJ) added. From 32 choices of reacting atoms it relaxed 219 poses with the bonds half made, tried to climb from 38 of them to saddles, and drove the bonds from 20 other starts, and found 10 paths, repeats included. 2 of the lowest paths were then tried in DFT. The record gives one that runs downhill from the gas if there is one, and otherwise the lowest, preferring those without side reactions. Each saddle has a negative curvature in DFT, and was followed down on both sides. A lower path, or another reaction altogether, may exist. Any barrier between the gas and the path's start wasn't searched for in DFT. Where a path's products lie above its saddle, it was ranked mostly by their energy in the potential. The potential also searched for deeper bound states, from about 30 starts in which the ligand had already passed. By the potential, none was deep enough for its rise to the products to exceed the path's largest.", "zero_point_terms": "They are harmonic, from the vibrations of 18 atoms at and around the reacting bonds, with all the others held.", "warnings": "The optimiser's points go through the program's interface for dynamics, which can warn of a trajectory's energy whenever the search jumps to an unrelated structure. A real change of electronic state at a given structure shows against its single point, and is then listed as a doubt."}, "known_errors": ["This sort missed our check against the temperatures at which chlorosilanes begin to exchange Cl for F on fluoride powders, which tests only an order. Over 14 cases, the path's highest point over the free reagent in r²SCAN+rVV10 put 16 of 22 like pairs (73%) in the measured order, where the mark was 75% and chance gives 50%. No other reagent or sort of surface was tested. Si(CH₃)₄, which doesn't react, lay above SiCl₄ on 5 of the 5 fluorides that have both values, where the mark was 5 of 6. No single step's measured barrier was found.", "A search with twice the effort and another seed led DFT to a highest saddle or a product over 0.1 eV lower in 8 of 28 repeated cases (by up to 1.19 eV), and to another sort of outcome in 3. On bare oxides alone, it found a lower one in 4 of 7. A finer k-mesh changed 14 cases' energies by 0.003 eV on average (0.4% of their mean size), and by at most 0.01.", "Molecules and crystals passed our check of the changes between like cases, against measured or tabulated enthalpies, which include the vibrations that these energies lack. r²SCAN+rVV10's mean errors, with their shares of the enthalpies' mean size, were 0.17 eV (5%) for 19 sublimations of halides, 0.10 eV (9%) for 13 gaseous dimers and adducts, 0.31 eV (33%) for 9 gas reactions that each exchange two to four F for Cl (half of it from InF₃ alone) and 0.33 eV (35%) for 4 reactions that form gaseous acetylacetonates. In the first two groups its values mostly lie above the enthalpies. On r²SCAN+rVV10's structures the four shares were 4, 8, 50 and 52% in HSE06-D3(BJ); 11, 10, 39 and 46% in rev-vdW-DF2; 43, 42, 41 and 53% in RPBE; 4, 5, 35 and 24% in ωB97M-V.", "Energies are electronic ones, extrapolated to no smearing, with no zero-point, thermal or entropy terms and no spin–orbit coupling. They hold for this slab and coverage, and the slab's size wasn't varied for this case."], "doubts": ["Some of these results are doubtful; see the notes after them."], "reacting_bonds": {"site_and_mechanism": "H goes to a bridging Cl of the same La atom", "bonds_to_form": ["O104–La22", "H97–Cl89"], "bonds_to_break": ["H97–O104"], "bonds_free_to_break_or_stay": ["Cl89–La20", "Cl89–La22"]}, "outcome": "One saddle was found on the path. The step's largest rise is from the path's start to the products apart.", "values": [{"quantity": "barrier", "definition": "The energy of the saddle less that of the path's start.", "eV": {"r²SCAN+rVV10": 0.87, "HSE06-D3(BJ)": 0.86, "rev-vdW-DF2": 0.76, "RPBE": 0.64, "ωB97M-V": 0.98}, "agreement": "The slab's 4 methods with dispersion span 0.22 eV, or 25% of r²SCAN+rVV10's value.", "zero_point_term_to_add_eV": {"r²SCAN+rVV10": -0.13}}, {"quantity": "saddle's energy from the gas", "definition": "The energy of the saddle less that of the reactants apart. It's negative where the saddle lies below the gas's level.", "eV": {"r²SCAN+rVV10": -0.45, "HSE06-D3(BJ)": -0.48, "rev-vdW-DF2": -0.42, "RPBE": 0.5, "ωB97M-V": -0.5}, "agreement": "The slab's 4 methods with dispersion agree on the sign, and span 0.08 eV, or 18% of r²SCAN+rVV10's value. RPBE, without dispersion, has the opposite sign to r²SCAN+rVV10.", "zero_point_term_to_add_eV": {"r²SCAN+rVV10": -0.06}}, {"quantity": "reverse barrier", "definition": "The energy of the saddle less that of the path's end.", "eV": {"r²SCAN+rVV10": 0.05, "HSE06-D3(BJ)": 0.08, "rev-vdW-DF2": 0.05, "RPBE": 0.18, "ωB97M-V": 0.06}, "agreement": "The slab's 4 methods with dispersion span 0.03 eV.", "zero_point_term_to_add_eV": {"r²SCAN+rVV10": 0.0}}, {"quantity": "largest rise", "definition": "Each method's own largest rise from one state to a later one, between the reactants and the products, among the states that it calculated. In r²SCAN+rVV10 it's from the path's start to the products apart.", "eV": {"r²SCAN+rVV10": 1.09, "HSE06-D3(BJ)": 1.09, "rev-vdW-DF2": 0.96, "RPBE": 0.64, "ωB97M-V": 1.19}, "agreement": "The slab's 4 methods with dispersion span 0.23 eV, or 21% of r²SCAN+rVV10's value.", "zero_point_term_to_add_eV": {"r²SCAN+rVV10": -0.18}}, {"quantity": "adsorption energy", "definition": "The energy of the path's start less that of the reactants apart. It's negative where the gas binds, before it reacts. Only places near the reacting sites were searched.", "eV": {"r²SCAN+rVV10": -1.32, "HSE06-D3(BJ)": -1.35, "rev-vdW-DF2": -1.18, "RPBE": -0.14, "ωB97M-V": -1.48}, "agreement": "The slab's 4 methods with dispersion agree on the sign, and span 0.30 eV, or 23% of r²SCAN+rVV10's value. RPBE, without dispersion, has the same sign as r²SCAN+rVV10.", "zero_point_term_to_add_eV": {"r²SCAN+rVV10": 0.07}}, {"quantity": "reaction energy", "definition": "The energy of the products apart less that of the reactants apart. It's negative where the step releases energy. The surface after was relaxed from this path's end, and may not be in its lowest form.", "eV": {"r²SCAN+rVV10": -0.23, "HSE06-D3(BJ)": -0.26, "rev-vdW-DF2": -0.22, "RPBE": 0.14, "ωB97M-V": -0.28}, "agreement": "The slab's 4 methods with dispersion agree on the sign, and span 0.06 eV, or 26% of r²SCAN+rVV10's value. RPBE, without dispersion, has the opposite sign to r²SCAN+rVV10.", "zero_point_term_to_add_eV": {"r²SCAN+rVV10": -0.11}}, {"quantity": "reaction energy before anything leaves", "definition": "The energy of the path's end less that of the reactants apart.", "eV": {"r²SCAN+rVV10": -0.5, "HSE06-D3(BJ)": -0.56, "rev-vdW-DF2": -0.47, "RPBE": 0.31, "ωB97M-V": -0.56}, "agreement": "The slab's 4 methods with dispersion agree on the sign, and span 0.09 eV, or 18% of r²SCAN+rVV10's value. RPBE, without dispersion, has the opposite sign to r²SCAN+rVV10.", "zero_point_term_to_add_eV": {"r²SCAN+rVV10": -0.07}}, {"quantity": "desorption energy of what leaves", "definition": "The energy of the products apart less that of the path's end. It includes the surface's relaxation afterwards, and no barrier to it was searched for.", "eV": {"r²SCAN+rVV10": 0.27, "HSE06-D3(BJ)": 0.3, "rev-vdW-DF2": 0.25, "RPBE": -0.17, "ωB97M-V": 0.27}, "agreement": "The slab's 4 methods with dispersion agree on the sign, and span 0.05 eV, or 19% of r²SCAN+rVV10's value. RPBE, without dispersion, has the opposite sign to r²SCAN+rVV10.", "zero_point_term_to_add_eV": {"r²SCAN+rVV10": -0.04}}], "rate_constants": {"about": "log₁₀ of rates in s⁻¹ over one saddle at one site, by harmonic transition-state theory. Each takes its method's energies, and r²SCAN+rVV10's quantum vibrations of the atoms that the zero-point terms cover, with those under 50 cm⁻¹ raised to that. The spread is that of the methods with dispersion. It isn't the whole error, since tunnelling, other paths, anharmonic motion and the other atoms' entropy are left out. None is given where a barrier is too low for the theory, or from a molecule that the method binds by under 3kT. They haven't been checked against measurements, and aren't rates of growth or etching.", "tables": [{"of": "From the gas over the saddle. It's for a free site and an ideal gas at 1 Torr, and holds while adsorbed molecules mostly desorb again. None is given where they would mostly fill the site. The products lie above this saddle, so the whole step can be far slower.", "rates": [{"celsius": 250, "log10_per_second": {"r²SCAN+rVV10": null, "HSE06-D3(BJ)": null, "rev-vdW-DF2": 4.4, "RPBE": -4.4, "ωB97M-V": null}}, {"celsius": 350, "log10_per_second": {"r²SCAN+rVV10": 4.0, "HSE06-D3(BJ)": 4.3, "rev-vdW-DF2": 3.8, "RPBE": -3.6, "ωB97M-V": 4.4}, "spread_in_decades": 0.6}]}, {"of": "From the path's start over the saddle. The molecule can desorb instead, so this doesn't rank gases by how readily they react. The products lie above this saddle, so the whole step can be far slower.", "rates": [{"celsius": 150, "log10_per_second": {"r²SCAN+rVV10": 4.2, "HSE06-D3(BJ)": 4.3, "rev-vdW-DF2": 5.5, "RPBE": null, "ωB97M-V": 2.9}, "spread_in_decades": 2.6}, {"celsius": 250, "log10_per_second": {"r²SCAN+rVV10": 6.0, "HSE06-D3(BJ)": 6.1, "rev-vdW-DF2": 7.0, "RPBE": null, "ωB97M-V": 4.9}, "spread_in_decades": 2.1}, {"celsius": 350, "log10_per_second": {"r²SCAN+rVV10": 7.2, "HSE06-D3(BJ)": 7.2, "rev-vdW-DF2": 8.0, "RPBE": null, "ωB97M-V": 6.3}, "spread_in_decades": 1.7}]}, {"of": "Backwards from the path's end over the saddle. The molecule can desorb instead, so this doesn't rank gases by how readily they react.", "rates": [{"celsius": 150, "log10_per_second": {"r²SCAN+rVV10": 11.1, "HSE06-D3(BJ)": 10.8, "rev-vdW-DF2": 11.1, "RPBE": null, "ωB97M-V": 11.0}, "spread_in_decades": 0.3}, {"celsius": 250, "log10_per_second": {"r²SCAN+rVV10": 11.2, "HSE06-D3(BJ)": 10.9, "rev-vdW-DF2": 11.2, "RPBE": null, "ωB97M-V": 11.1}, "spread_in_decades": 0.3}, {"celsius": 350, "log10_per_second": {"r²SCAN+rVV10": 11.3, "HSE06-D3(BJ)": 11.0, "rev-vdW-DF2": 11.2, "RPBE": null, "ωB97M-V": 11.2}, "spread_in_decades": 0.3}]}]}, "notes": ["The potential also found a route to the products apart with no saddle, whose top it puts at -0.3 eV, so the gas may be able to leave without crossing this one."], "states": {"about": "All of these are r²SCAN+rVV10's, unless a key names another method. An atom's number is its place in the cell, and a bonded neighbour is any atom within about 1.3 times the sum of the covalent radii, which at a saddle can be a mere contact. Energies count from the surface before the step, with any arriving gas far away. An imaginary wavenumber is from DFT's curvature along a direction that the optimiser's model gave, so its size is a lower limit. Stiff vibrations are the harmonic ones above 1300 cm⁻¹, of the atoms around the reacting bonds alone. A slab's gap and edges are those of the whole thin slab at its k-points, surface states and underside included, so they aren't the material's own. Where a molecule has no bound empty level, its LUMO is a state of its box. The dipole is the whole cell's, and is positive where its positive end is on top.", "in_order": [{"state": "the surface before the step", "is": "a minimum", "lengths_Å": {"Cl89–La20": 2.87, "Cl89–La22": 2.87}, "bonded_neighbours_Å": {"La20": "8 Cl at 2.87 to 3.00", "La22": "8 Cl at 2.87 to 3.01", "Cl89": "La20 2.87, La22 2.87"}, "bader_charges_e": {"La20": 2.14, "La22": 2.14, "Cl89": -0.71}, "gap_eV": {"r²SCAN+rVV10": 4.34, "HSE06-D3(BJ)": 5.71}, "band_edges_from_the_vacuum_eV": {"r²SCAN+rVV10": {"highest_filled": -8.01, "lowest_empty": -3.66}, "HSE06-D3(BJ)": {"highest_filled": -8.56, "lowest_empty": -2.85}}, "dipole_e_Å": 0.01}, {"state": "the arriving gas", "is": "a molecule of C₅H₈O₂", "lengths_Å": {"H97–O104": 1.03}, "bonded_neighbours_Å": {"H97": "O104 1.03", "O104": "H97 1.03, C102 1.31"}, "bader_charges_e": {"H97": 0.64, "O104": -1.2}, "homo_lumo_gap_eV": {"r²SCAN+rVV10": 4.08, "HSE06-D3(BJ)": 4.96}}, {"state": "the path's start", "is": "a minimum", "energy_eV": -1.32, "lengths_Å": {"O104–La22": 3.94, "H97–Cl89": 2.41, "H97–O104": 0.98, "Cl89–La20": 2.92, "Cl89–La22": 2.86}, "bonded_neighbours_Å": {"La20": "O98 2.44, 8 Cl at 2.92 to 3.10", "La22": "8 Cl at 2.86 to 2.99", "Cl89": "La22 2.86, La20 2.92", "H97": "O104 0.98", "O104": "H97 0.98, C102 1.32"}, "bader_charges_e": {"La20": 2.19, "La22": 2.14, "Cl89": -0.71, "H97": 0.63, "O104": -1.19, "sum over the atoms from the gas": 0.06}, "gap_eV": {"r²SCAN+rVV10": 3.68, "HSE06-D3(BJ)": 4.59}, "dipole_e_Å": 0.62, "other_bonds_since_the_reactants": "La20–O98 formed"}, {"state": "the saddle", "is": "a saddle", "energy_eV": -0.45, "lengths_Å": {"O104–La22": 2.37, "H97–Cl89": 1.32, "H97–O104": 1.69, "Cl89–La20": 3.77, "Cl89–La22": 4.18}, "angles_deg": {"H97–O104–La22": 107, "Cl89–La22–O104": 44, "O104–H97–Cl89": 168, "La20–Cl89–H97": 77, "La22–Cl89–H97": 40}, "imaginary_wavenumber_per_cm": 32, "bonded_neighbours_Å": {"La20": "O98 2.28, Cl88 2.91, Cl72 2.94, Cl71 2.94, Cl75 2.97, Cl70 2.99, Cl63 2.99, Cl76 3.12", "La22": "O104 2.37, Cl77 2.92, Cl57 2.92, Cl85 2.92, Cl56 2.95, Cl75 2.95, Cl65 2.95, Cl76 3.02", "Cl89": "H97 1.32", "H97": "Cl89 1.32", "O104": "C102 1.29, La22 2.37"}, "bader_charges_e": {"La20": 2.18, "La22": 2.17, "Cl89": -0.42, "H97": 0.39, "O104": -1.26}, "gap_eV": {"r²SCAN+rVV10": 3.52, "HSE06-D3(BJ)": 4.38}, "dipole_e_Å": 0.62, "other_bonds_since_the_reactants": "La20–O98 formed"}, {"state": "the path's end", "is": "a minimum", "energy_eV": -0.5, "lengths_Å": {"O104–La22": 2.31, "H97–Cl89": 1.29, "H97–O104": 1.94, "Cl89–La20": 4.77, "Cl89–La22": 4.75}, "bonded_neighbours_Å": {"La20": "O98 2.27, Cl72 2.90, Cl71 2.93, Cl88 2.94, Cl70 2.95, Cl63 2.96, Cl75 2.96, Cl76 3.08", "La22": "O104 2.31, Cl77 2.90, Cl57 2.93, Cl56 2.94, Cl85 2.94, Cl65 2.95, Cl75 2.95, Cl76 3.05", "Cl89": "H97 1.29", "H97": "Cl89 1.29", "O104": "C102 1.29, La22 2.31"}, "bader_charges_e": {"La20": 2.17, "La22": 2.17, "Cl89": -0.36, "H97": 0.34, "O104": -1.26}, "gap_eV": {"r²SCAN+rVV10": 3.54, "HSE06-D3(BJ)": 4.4}, "dipole_e_Å": 0.58, "other_bonds_since_the_reactants": "La20–O98 formed"}, {"state": "the surface after the step", "is": "a minimum", "lengths_Å": {"O104–La22": 2.27}, "bonded_neighbours_Å": {"La20": "O98 2.27, Cl72 2.91, Cl71 2.93, Cl70 2.96, Cl88 2.96, Cl63 2.96, Cl75 2.96, Cl76 3.05", "La22": "O104 2.27, Cl77 2.91, Cl57 2.93, Cl56 2.96, Cl85 2.96, Cl65 2.96, Cl75 2.96, Cl76 3.05", "O104": "C102 1.28, La22 2.27"}, "bader_charges_e": {"La20": 2.17, "La22": 2.17, "O104": -1.26}, "gap_eV": {"r²SCAN+rVV10": 3.53, "HSE06-D3(BJ)": 4.37}, "band_edges_from_the_vacuum_eV": {"r²SCAN+rVV10": {"highest_filled": -6.6, "lowest_empty": -3.07}, "HSE06-D3(BJ)": {"highest_filled": -7.03, "lowest_empty": -2.66}}, "dipole_e_Å": 0.75, "other_bonds_since_the_reactants": "La20–O98 formed"}, {"state": "the leaving gas", "is": "a molecule of HCl", "lengths_Å": {"H97–Cl89": 1.28}, "stiff_vibrations_per_cm": [2971], "bonded_neighbours_Å": {"Cl89": "H97 1.28", "H97": "Cl89 1.28"}, "bader_charges_e": {"Cl89": -0.29, "H97": 0.29}, "homo_lumo_gap_eV": {"r²SCAN+rVV10": 7.77, "HSE06-D3(BJ)": 8.29}}]}, "structures": {"about": "Positions in Å of the reacting groups and the atoms that hold them, with the vacuum along +z. The minima and saddles are r²SCAN+rVV10's. The slab is periodic in its plane, so two bonded atoms may be printed a cell apart.", "the path's start": "La20 11.26 5.47 16.48; La22 11.16 1.05 16.17; Cl89 10.19 3.13 17.87; H97 12.28 3.34 19.04; O98 12.50 5.23 18.57; C99 13.60 5.43 19.16; C100 14.07 6.82 19.43; C101 14.43 4.36 19.59; C102 14.06 3.04 19.63; C103 15.00 1.95 20.00; O104 12.85 2.60 19.37; H105 14.86 7.08 18.73; H106 14.49 6.88 20.44; H107 13.25 7.52 19.31; H108 15.43 4.61 19.93; H109 14.54 1.30 20.75; H110 15.95 2.33 20.36; H111 15.18 1.34 19.11", "the saddle": "La20 11.19 5.60 16.35; La22 11.23 0.95 16.25; Cl89 8.90 3.57 18.54; H97 10.04 2.91 18.61; O98 11.73 4.84 18.42; C99 12.46 4.56 19.43; C100 13.14 5.71 20.09; C101 12.68 3.26 19.91; C102 12.26 2.05 19.36; C103 12.86 0.77 19.85; O104 11.40 1.93 18.41; H105 13.88 6.12 19.39; H106 13.64 5.44 21.01; H107 12.41 6.50 20.28; H108 13.36 3.18 20.74; H109 12.08 0.03 20.02; H110 13.46 0.91 20.75; H111 13.52 0.37 19.07", "the path's end": "La20 11.19 5.61 16.25; La22 11.20 0.94 16.23; Cl89 8.28 3.25 19.19; H97 9.42 2.81 18.75; O98 11.20 4.72 18.34; C99 11.76 4.54 19.47; C100 12.21 5.76 20.20; C101 12.01 3.28 20.01; C102 11.75 2.04 19.42; C103 12.28 0.79 20.05; O104 11.08 1.90 18.33; H105 12.98 6.26 19.60; H106 12.62 5.54 21.18; H107 11.38 6.46 20.27; H108 12.53 3.26 20.96; H109 11.45 0.09 20.20; H110 12.79 0.98 20.99; H111 12.97 0.31 19.36"}, "notes_on_the_results": {"doubts": ["DFT also converged a saddle 0.30 eV lower, on a proposed path that it didn't follow. That may belong to only a part of the step or lead to a poorer product, or the barrier may be that much lower."]}, "run_times": ["search for a molecule's low forms with the learned potential OrbMol-v2, 2 runs (2 to 15 atoms): 9 to 105 s each on 8 vCPUs (AMD EPYC).", "search for the step's paths with the learned potential PET-MAD and D3(BJ) (111 atoms): 4,686 s on 16 vCPUs (AMD EPYC).", "r²SCAN+rVV10 relaxation, with the learned potential PET-MAD choosing the steps, 10 runs (96 to 111 atoms): 42 to 347 s each on 16 vCPUs (AMD EPYC, Intel Xeon).", "r²SCAN+rVV10 single point, with a search for lower electronic states, 13 runs (96 to 111 atoms): 80 to 542 s each on 16 vCPUs (AMD EPYC, Intel Xeon, Intel Xeon 6975P-C).", "r²SCAN+rVV10 relaxation of a molecule in the DFT code, with the learned potential PET-MAD choosing the steps, 3 runs (2 to 15 atoms): 13 to 26 s each on 8 vCPUs (AMD EPYC).", "r²SCAN+rVV10 single point of a molecule in the DFT code, with a search for lower electronic states, 5 runs (2 to 15 atoms): 13 to 48 s each on 8 vCPUs (AMD EPYC, AMD EPYC 9755).", "r²SCAN+rVV10 search for saddles and their ends in the DFT code, with the learned potential PET-MAD choosing the steps (111 atoms): 2,577 s on 16 vCPUs (AMD EPYC).", "rev-vdW-DF2 single point of a molecule in the DFT code, with a search for lower electronic states, 4 runs (2 to 15 atoms): 12 to 30 s each on 8 vCPUs (AMD EPYC).", "RPBE single point of a molecule in the DFT code, with a search for lower electronic states, 4 runs (2 to 15 atoms): 9 to 18 s each on 8 vCPUs (AMD EPYC).", "HSE06-D3(BJ) single point of a molecule in the DFT code, with a search for lower electronic states, 3 runs (2 to 15 atoms): 10 to 35 s each on 8 vCPUs (AMD EPYC).", "ωB97M-V single point of a molecule in the DFT code, with a search for lower electronic states, 3 runs (2 to 15 atoms): 28 to 82 s each on 8 vCPUs (AMD EPYC).", "rev-vdW-DF2 single point, with a search for lower electronic states, 3 runs (96 to 109 atoms): 66 to 126 s each on 16 vCPUs (AMD EPYC, Intel Xeon).", "RPBE single point, with a search for lower electronic states, 3 runs (96 to 109 atoms): 40 to 129 s each on 16 vCPUs (AMD EPYC, Intel Xeon).", "HSE06-D3(BJ) single point, with a search for lower electronic states, 2 runs (96 to 109 atoms): 16 to 24 s each on one H100.", "ωB97M-V single point, with a search for lower electronic states, 3 runs (96 to 109 atoms): 41 to 62 s each on one H100.", "rev-vdW-DF2 single points on 4 structures in the DFT code, with a search for lower electronic states (111 atoms): 333 s on 16 vCPUs (AMD EPYC).", "RPBE single points on 4 structures in the DFT code, with a search for lower electronic states (111 atoms): 336 s on 16 vCPUs (AMD EPYC).", "HSE06-D3(BJ) single points on 4 structures in the DFT code, with a search for lower electronic states (111 atoms): 81 s on one H100.", "ωB97M-V single points on 4 structures in the DFT code, with a search for lower electronic states (111 atoms): 227 s on one H100.", "r²SCAN+rVV10 force constants by finite differences in the DFT code, 5 runs (96 to 111 atoms): 266 to 3,084 s each on 16 vCPUs (AMD EPYC, Intel Xeon).", "r²SCAN+rVV10 force constants by finite differences in the DFT code, 2 runs (2 to 15 atoms): 23 to 379 s each on 8 vCPUs (AMD EPYC).", "search for bound states with the learned potential PET-MAD and D3(BJ) (111 atoms): 331 s on 16 vCPUs (AMD EPYC).", "HSE06-D3(BJ) single point, with a search for lower electronic states (96 atoms): 18 s on one H200.", "search for low forms with the learned potential PET-MAD and D3(BJ) (109 atoms): 1,303 s on 16 vCPUs (AMD EPYC).", "r²SCAN+rVV10 relaxation of a molecule in the DFT code, with the learned potential OrbMol-v2 choosing the steps, 2 runs (2 to 15 atoms): 13 to 28 s each on 16 vCPUs (AMD EPYC).", "HSE06-D3(BJ) single point of a molecule in the DFT code, with a search for lower electronic states (15 atoms): 13 s on one H200.", "ωB97M-V single point of a molecule in the DFT code, with a search for lower electronic states (15 atoms): 21 s on one H200."]}